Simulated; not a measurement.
{"series": "Capture at the levels of C_B in cubic BN", "what_changes": "the charge", "about": "These values are gathered from the members' own records, and the series may have further members that aren't given here. A pair of members is compared in the methods that have both. The methods disagree on it if two put it in opposite orders, each by more than any stated margin, and it's otherwise too close to tell if one is within that margin. Signs are counted likewise. A percentage is null where the mean size is within the margin. Agreement between methods doesn't show that they're right.", "quantities": [{"quantity": "the level above the valence band, in eV", "methods_and_checks": ["DFT, in supercells of 120 to 224 sites, with the screened hybrid HSE06, r²SCAN with 1/ε∞ of exact exchange (DD-r²SCAN), the middle-range hybrid HISS and plain r²SCAN. Each has its own band edges and its own curves, along the line between the two charges' minima. A small v is a vacancy. HSE06's levels passed their lab check, missing 55 measured ones, mostly in Si, Ge and GaN, by 0.13 eV on average (10% of the gap), while HISS's and r²SCAN's failed it. HSE06's differences within a host missed by 0.14 eV, nearly their own mean size, its only three in oxides were about 0.4 eV too shallow, and no gate oxide or silicon nitride was checked."], "members": [{"member": "(+1/0)", "note": "0 is never the stable charge.", "HSE06": 5.27, "DD-r²SCAN": 5.58, "HISS": 5.77, "r²SCAN": 4.53}, {"member": "(0/-1)", "note": "0 is never the stable charge.", "HSE06": 5.02, "DD-r²SCAN": 5.52, "HISS": 5.51, "r²SCAN": 4.53}], "agreement": {"margin": 0.03, "all methods": {"on_each_member's_sign": {"agree": 2, "disagree": 0}, "on_each_pair's_order": {"agree": 0, "disagree": 0}}, "DD-r²SCAN against HSE06": {"on_each_member's_sign": {"agree": 2, "disagree": 0}, "on_each_pair's_order": {"disagree": 0}, "mean_difference": 0.405, "mean_absolute_difference_as_percent_of_the_mean_size": 7.9, "mean_absolute_difference_in_changes_between_members_as_percent_of_their_mean_size": 76.0}, "HISS against HSE06": {"on_each_member's_sign": {"agree": 2, "disagree": 0}, "on_each_pair's_order": {"disagree": 0}, "mean_difference": 0.495, "mean_absolute_difference_as_percent_of_the_mean_size": 9.6, "mean_absolute_difference_in_changes_between_members_as_percent_of_their_mean_size": 4.0}, "r²SCAN against HSE06": {"on_each_member's_sign": {"agree": 2, "disagree": 0}, "on_each_pair's_order": {"agree": 0, "disagree": 0}, "mean_difference": -0.615, "mean_absolute_difference_as_percent_of_the_mean_size": 12.0, "mean_absolute_difference_in_changes_between_members_as_percent_of_their_mean_size": 100.0}}}, {"quantity": "the mean of the two charges' relaxation energies, in eV", "methods_and_checks": ["DFT, in supercells of 120 to 224 sites, with the screened hybrid HSE06, r²SCAN with 1/ε∞ of exact exchange (DD-r²SCAN), the middle-range hybrid HISS and plain r²SCAN. Each has its own band edges and its own curves, along the line between the two charges' minima. A small v is a vacancy. These missed their lab check: 20 in HSE06, mostly in GaN, were too large by 0.17 eV on average (53% of their mean), as an offset and not a factor, though changes within a host were good to 28%."], "members": [{"member": "(+1/0)", "note": "0 is never the stable charge. HSE06's, DD-r²SCAN's, HISS's and r²SCAN's rest on an extended curve.", "HSE06": 2.0, "DD-r²SCAN": 2.26, "HISS": 2.45, "r²SCAN": 1.84}, {"member": "(0/-1)", "note": "0 is never the stable charge.", "HSE06": 2.15, "DD-r²SCAN": 2.32, "HISS": 2.45, "r²SCAN": 2.01}], "agreement": {"margin": 0.03, "all methods": {"on_each_member's_sign": {"agree": 2, "disagree": 0}, "on_each_pair's_order": {"agree": 0, "disagree": 0}}, "DD-r²SCAN against HSE06": {"on_each_member's_sign": {"agree": 2, "disagree": 0}, "on_each_pair's_order": {"disagree": 0}, "mean_difference": 0.215, "mean_absolute_difference_as_percent_of_the_mean_size": 10.4, "mean_absolute_difference_in_changes_between_members_as_percent_of_their_mean_size": 60.0}, "HISS against HSE06": {"on_each_member's_sign": {"agree": 2, "disagree": 0}, "on_each_pair's_order": {"agree": 0, "disagree": 0}, "mean_difference": 0.375, "mean_absolute_difference_as_percent_of_the_mean_size": 18.1, "mean_absolute_difference_in_changes_between_members_as_percent_of_their_mean_size": 100.0}, "r²SCAN against HSE06": {"on_each_member's_sign": {"agree": 2, "disagree": 0}, "on_each_pair's_order": {"disagree": 0}, "mean_difference": -0.15, "mean_absolute_difference_as_percent_of_the_mean_size": 7.2, "mean_absolute_difference_in_changes_between_members_as_percent_of_their_mean_size": 13.3}}}, {"quantity": "the classical barrier to capturing an electron, in eV, where the level is in the gap and the curves give one under 2.5", "methods_and_checks": ["DFT, in supercells of 120 to 224 sites, with the screened hybrid HSE06, r²SCAN with 1/ε∞ of exact exchange (DD-r²SCAN), the middle-range hybrid HISS and plain r²SCAN. Each has its own band edges and its own curves, along the line between the two charges' minima. A small v is a vacancy. These missed their lab check: half of 16 in HSE06 were 0.12 to 2.3 eV where the measured activation energy is under 0.09, so a high one doesn't show that the real capture is slow."], "members": [{"member": "(+1/0)", "note": "0 is never the stable charge. HSE06's, DD-r²SCAN's, HISS's and r²SCAN's rest on an extended curve."}, {"member": "(0/-1)", "note": "0 is never the stable charge.", "HSE06": 0.09, "DD-r²SCAN": 0.01, "HISS": 0.04}]}, {"quantity": "the classical barrier to capturing a hole, in eV, where the level is in the gap and the curves give one under 2.5", "methods_and_checks": ["DFT, in supercells of 120 to 224 sites, with the screened hybrid HSE06, r²SCAN with 1/ε∞ of exact exchange (DD-r²SCAN), the middle-range hybrid HISS and plain r²SCAN. Each has its own band edges and its own curves, along the line between the two charges' minima. A small v is a vacancy. These missed their lab check: half of 16 in HSE06 were 0.12 to 2.3 eV where the measured activation energy is under 0.09, so a high one doesn't show that the real capture is slow."], "members": [{"member": "(+1/0)", "note": "0 is never the stable charge. HSE06's is over 2.5."}, {"member": "(0/-1)", "note": "0 is never the stable charge. HSE06's, DD-r²SCAN's, HISS's and r²SCAN's rest on an extended curve."}]}]}